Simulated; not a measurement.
{"formula": "CaGa2As2", "space_group": "R-3m", "property": "point defect", "of": {"defect": "N on As's site"}, "method": {"name": "HSE06 supercell at one k-point, with the atoms held where r²SCAN left them after a search in PBEsol, and corrected for its size", "program": "VASP 6.6.1, with our DFT code for the band gap and the permittivities, and pydefect 0.10.1 for the correction", "known_error": "This sort of defect wasn't checked systematically, but donors' levels deeper than 0.1 eV were 0.3 eV from measured ones on average, and anion vacancies' 0.5 eV."}, "notes": ["Charges from +2 to −4 were calculated, in a supercell of 50 atoms whose images lie 10.3 Å apart. There, at one mean-value k-point, away from Γ, VASP relaxed 28 defect structures with PBEsol, and then, with r²SCAN, the best at each charge that the defect held. A relaxation stops, often at its first step in the second functional, once it is predicted to gain under 4 meV more in the first or 8 meV in the second, and that gain is counted. One that runs out of steps may have up to 50 meV left. The size correction (after Kumagai and Oba) uses a static permittivity of 16.5 to 19.5 by axis, from our DFT code's perturbation theory with r²SCAN. That functional gives this crystal a direct gap of only 0.23 eV, so the permittivity is a rough one, from a coarse k-mesh that avoids the points of high symmetry.", "An electron that might trap itself beside it wasn't sought. Only the nearest neighbours are listed, so longer bonds may be left out."], "caution": "Some of these results are doubtful; see the notes after them.", "structure": {"cell": {"a": 3.987, "c": 24.966}, "sites": [["Ca", "3a", 0, 0, 0], ["Ga", "6c", 0, 0, 0.4513], ["As", "6c", 0, 0, 0.2564]], "relaxed_in": "r²SCAN", "starting_structure": "a calculated one from the Materials Project"}, "values": {"host_band_gap_eV": 0.4}, "ground_state": {"method": "r²SCAN", "program": "our DFT code", "energy_above_hull_meV_per_atom": 0, "magnetic_order": "none"}, "notes_on_the_results": {"notes": ["VASP then ran HSE06 on three of the defect's structures and on the perfect cell, with the atoms held. Those are the states that were stable in r²SCAN or might become so, and the hybrid hasn't tested any other charge. The valence-band top is the perfect cell's highest level, moved by r²SCAN's step from its k-point to the true top, and the gap of 0.4 eV is HSE06's by our DFT code.", "As the Fermi level rises through the gap, the defect's charge seems to go from 0 to −2. (0/−2) isn't settled: at a charge of −1, its hole might trap itself in so polar a crystal, and no distortion that would trap it was calculated. Whatever that state's energy, the charges 0 and −2 cross 0.39 eV above the valence-band top and 0.01 eV below the conduction-band bottom. The charge of 0 may not be stable at all, since the state at a charge of −1 may lie lower. No positive state was found to be stable in the gap.", "Counting from the valence-band top, the study from r²SCAN's energies, in the same gap, has (0/−2) unsettled at 0.22 eV.", "At a charge of 0, it has 3 Ga at 2.13 Å and 3 Ca at 2.77 to 2.83 Å, where As had 3 Ga at 2.52 Å and 3 Ca at 3.00 Å. At a charge of −2, it has 2 Ga at 2.01 Å and 3 Ca at 2.31 to 2.84 Å, where As had 3 Ga at 2.52 Å and 3 Ca at 3.00 Å (of which 1 Ga is now 3.26 Å away), and lies 0.8 Å off the site, and one Ga atom has moved 1.4 Å towards the defect's site.", "Another form of this crystal is 2 meV per atom lower, so this one may be unstable to a distortion that this supercell can't hold.", "The remaining notes are on the crystal's structure and ground state.", "In r²SCAN, a gap as narrow as this crystal's is often half the real one, or less."]}, "run_times": {"this_property": ["Our DFT code, r²SCAN single point (5 atoms, 100 k-points): 5 s on 4 vCPUs (Intel Xeon 6975P-C).", "Our DFT code, HSE06 single point with band energies, 2 runs (5 atoms, 196 k-points, bands at 3 k-points): 32 to 47 s each on 16 vCPUs (AMD EPYC).", "Our DFT code, r²SCAN single point with band energies (5 atoms, 200 k-points, bands at 4 k-points): 8 s on 4 vCPUs (AMD EPYC 9R45).", "Our DFT code, r²SCAN DFPT permittivity and Born charges with their ground state (5 atoms, 100 k-points): 3.2 min on 4 vCPUs (Intel Xeon 6975P-C).", "Our DFT code, r²SCAN DFPT Γ-point phonons with their ground state (5 atoms, 100 k-points): 12 min on 4 vCPUs (AMD EPYC 7R32).", "pydefect, finite-size charge corrections, 30 runs: 2 to 3 s each on 4 vCPUs, summing to 67 s.", "Its runs, timed or not, include those on the perfect crystal, and the semilocal search for the defect's structures."]}}